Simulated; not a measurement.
{"formula": "Zr2NH2", "space_group": "P-3m1", "property": "Bader charges", "method": {"name": "r²SCAN, with Bader's analysis of the density", "program": "our DFT code", "known_error": "In our tests on over 100 crystals, our DFT code's and VASP's mean charges of an element differed by 0.01 e in the median, and by about 0.3 e at most, in perchlorates, where our DFT code's match a calculation with all the electrons."}, "notes": ["A Bader charge is not an oxidation state: in a salt it's usually smaller, and in an alloy it also counts how the atoms share the space.", "Our own script averages the atoms' charges, and gives any maximum of the density on a bond between two like atoms of a non-metal or metalloid to those atoms.", "Electrons between the atoms, as in an electride, count as an atom's unless the density has a maximum there."], "structure": {"cell": {"a": 3.284, "c": 5.483}, "sites": [["Zr", "2d", "1/3", "2/3", 0.2335], ["N", "1a", 0, 0, 0], ["H", "2d", "1/3", "2/3", 0.6138]], "relaxed_in": "r²SCAN", "starting_structure": "a calculated one, made by putting other elements into a structure from the Materials Project or the Crystallography Open Database and relaxing it with the learned potential PET-OMat"}, "values": {"mean_charges_e": {"Zr": 1.77, "N": -1.94, "H": -0.8}, "mean_basin_volumes_Å3": {"Zr": 12.9, "N": 12.5, "H": 6.5}}, "ground_state": {"method": "r²SCAN", "program": "our DFT code", "energy_above_hull_meV_per_atom": 0, "magnetic_order": "none"}, "run_times": {"this_property": ["Our DFT code, r²SCAN single point with Bader charges (5 atoms, 2,025 k-points): 4 s on 4 vCPUs (AMD EPYC)."]}}